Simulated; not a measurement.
{"guest": "Sb", "face": "Ru(0001)", "about": "Sb in place of Ru, from the face inwards. That bears on whether it gathers at the face of a growing film of Ru, or is buried in it. The face was cut from the crystal with a = 2.71, c = 4.28 Å.", "method": "Plane-wave PAW DFT in VASP 6.6.1, with its usual datasets at 450 eV. rev-vdW-DF2 made the structures, from the proposals of the learned potential PET-MAD. RPBE, BEEF-vdW and r²SCAN+rVV10 are single points on those, with all lengths scaled to each one's own lattice. The face is an ideal one, in a small cell with no other defect, and energies are electronic unless they say otherwise. The slab is Ru54, 10.6 Å thick with its lowest 18 atoms held, in a cell of 0.57 nm² by 24.2 Å. Its k-mesh is 3×3 for structures and 4×4 shifted for energies, which are extrapolated from a Gaussian smearing of 0.2 eV, and have a dipole correction. The slab's runs have no spin, and each state was tested for a magnet from one start in rev-vdW-DF2. Against rev-vdW-DF2's, lengths are +0.9% in RPBE, +0.8% in BEEF-vdW, -0.3% in r²SCAN+rVV10. The guest is counted from SbH3 less 3/2 H2, in the gas, and the atom that it replaces from solid Ru.", "search": "One Ru atom was replaced in each of 3 of its planes. At each site, PET-MAD relaxed 32 starts up to 1.5 Å off the site, and DFT the lowest one or two that stayed within 2.4 Å of it and left the other atoms on theirs. Any structure in which whole planes of the film had slid was set aside, even if lower, since these values are for the unfaulted film. The guest may be lower between the atoms, on top of the face, or where a neighbour has filled the site, none of which is sought here, and nor is any barrier.", "known_errors": ["Our check against measurements, mostly quoted ones, had only lone atoms in pure metals, with no halogen and only two on a lattice site. It added the interstitials' zero-point energies. For the deepest H's energy against the enthalpy of solution in the bulk, in 14 cases (H), rev-vdW-DF2 was off by a mean 0.11 eV (24% of their mean size), and by 21% in the changes between them, which met our mark. The first figure is 42% in RPBE, 52% in BEEF-vdW and 23% in r²SCAN+rVV10. For the face's state against the deepest, beside the enthalpy of segregation, in 15 cases (C, S, Si and H), rev-vdW-DF2 was off by a mean 0.29 eV (23% of their mean size), and by 56% in the changes between them, which missed our mark. The first figure is 25% in RPBE, 25% in BEEF-vdW and 30% in r²SCAN+rVV10. Those on a lattice site were off by 0.70 eV (50%) and 0.75 eV (79%), against measurements that we had marked beforehand as weak.", "In random samples, the differences between a case's states and tops moved by a mean 0.01 eV (1% of their mean size) and at most 0.10 eV, in 174 cases, with two more k-points each way in rev-vdW-DF2. Lone atoms' formation energies then moved by a mean 0.01 eV (1% of their mean size) and at most 0.14 eV, in 171 cases. The Bader charges' grid wasn't tested.", "Our DFT code, a second code with its own datasets, differed on the energies between states and tops by a mean 0.02 eV (1% of their mean size) and at most 0.14 eV, in 122 cases, and in r²SCAN+rVV10 by a mean 0.02 eV (1% of their mean size) and at most 0.15 eV, in 122 cases. It didn't repeat the formation energies.", "On lattice sites, a larger slab moved those differences in rev-vdW-DF2 by a mean 0.11 eV (13% of their mean size) and at most 0.53 eV, in 18 cases, and the formation energies by a mean 0.09 eV (5% of their mean size) and at most 0.59 eV, in 20 cases.", "Between the atoms, a larger slab moved those differences in rev-vdW-DF2 by a mean 0.08 eV (4% of their mean size) and at most 0.37 eV, in 9 cases, and the formation energies by a mean 0.05 eV (4% of their mean size) and at most 0.20 eV, in 9 cases.", "With three times the starts, on the same potential, 1 of 119 states and 1 of 15 tops were new or over 0.05 eV lower."], "sites": [{"site_under_the_outermost_atoms_Å": 0.0, "the_guest_lies": "in the site", "formation_energy_eV": {"rev-vdW-DF2": -3.24, "RPBE": -2.65, "BEEF-vdW": -3.05, "r²SCAN+rVV10": -3.36, "range": "0.71 eV, 23% of their mean size", "signs": "agree"}, "energy_over_that_at_4.2_Å_eV": {"rev-vdW-DF2": -2.8, "RPBE": -2.61, "BEEF-vdW": -2.54, "r²SCAN+rVV10": -2.9, "range": "0.36 eV, 13% of their mean size", "signs": "agree"}, "in_rev-vdW-DF2": {"move_off_the_site_Å": 0.46, "height_over_the_clean_face's_outermost_atoms_Å": 0.46, "nearest_neighbours_Å": {"Ru": [2.83, 2.83, 2.83, 2.83, 2.83, 2.83, 2.98, 2.98, 2.98]}, "bader_charge_e": 0.14, "largest_move_of_a_film_atom_Å": 0.09, "it_and_its_neighbours_Å": "Sb 0.00 0.00 0.46; Ru 1.40 -2.41 0.02; Ru -1.40 -2.41 0.02; Ru 2.79 0.00 0.02; Ru -2.79 0.00 0.02; Ru 1.39 2.42 0.02; Ru -1.39 2.42 0.02; Ru 0.00 -1.55 -2.08; Ru -1.34 0.78 -2.08; Ru 1.34 0.78 -2.09"}}, {"site_under_the_outermost_atoms_Å": 2.1, "the_guest_lies": "in the site", "formation_energy_eV": {"rev-vdW-DF2": -0.46, "RPBE": -0.08, "BEEF-vdW": -0.57, "r²SCAN+rVV10": -0.54, "range": "0.49 eV, 119% of their mean size", "signs": "agree"}, "energy_over_that_at_4.2_Å_eV": {"rev-vdW-DF2": -0.02, "RPBE": -0.04, "BEEF-vdW": -0.06, "r²SCAN+rVV10": -0.08, "range": "0.06 eV, of values near zero", "signs": "too near zero to tell"}, "in_rev-vdW-DF2": {"move_off_the_site_Å": 0.02, "height_over_the_clean_face's_outermost_atoms_Å": -2.03, "nearest_neighbours_Å": {"Ru": [2.67, 2.67, 2.67, 2.71, 2.71, 2.71, 2.76, 2.76, 2.76, 2.76, 2.76, 2.76]}, "bader_charge_e": 0.58, "largest_move_of_a_film_atom_Å": 0.11, "it_and_its_neighbours_Å": "Sb 0.00 0.00 -2.03; Ru 1.41 -0.81 0.08; Ru 0.00 1.62 0.08; Ru -1.41 -0.81 0.08; Ru 0.00 1.59 -4.23; Ru 1.38 -0.80 -4.23; Ru -1.38 -0.80 -4.23; Ru -2.76 0.01 -2.03; Ru -1.37 -2.40 -2.03; Ru -1.39 2.39 -2.03; Ru 1.39 2.39 -2.03; Ru 2.76 0.01 -2.03; Ru 1.37 -2.40 -2.03"}}, {"site_under_the_outermost_atoms_Å": 4.2, "the_guest_lies": "in the site", "formation_energy_eV": {"rev-vdW-DF2": -0.44, "RPBE": -0.04, "BEEF-vdW": -0.51, "r²SCAN+rVV10": -0.46, "range": "0.47 eV, 130% of their mean size", "signs": "agree"}, "in_rev-vdW-DF2": {"move_off_the_site_Å": 0.01, "height_over_the_clean_face's_outermost_atoms_Å": -4.18, "nearest_neighbours_Å": {"Ru": [2.73, 2.73, 2.73, 2.73, 2.73, 2.73, 2.77, 2.77, 2.77, 2.77, 2.77, 2.77]}, "bader_charge_e": 0.43, "largest_move_of_a_film_atom_Å": 0.11, "it_and_its_neighbours_Å": "Sb 0.00 0.00 -4.18; Ru 0.00 -1.59 -6.39; Ru 1.38 0.80 -6.39; Ru -1.38 0.80 -6.39; Ru -1.37 0.79 -1.95; Ru 1.36 0.79 -1.95; Ru 0.00 -1.58 -1.95; Ru 2.77 -0.01 -4.16; Ru -2.77 -0.01 -4.16; Ru 1.39 -2.40 -4.16; Ru -1.39 -2.40 -4.16; Ru 1.38 2.41 -4.16; Ru -1.38 2.41 -4.16"}}], "run_times": ["a search with the learned potential PET-MAD, 4 runs (54 atoms): 37 to 48 s each on 16 vCPUs (AMD EPYC, Intel Xeon).", "rev-vdW-DF2 single point on a slab in our DFT code, 4 runs (54 atoms): 40 to 306 s each on 16 vCPUs (AMD EPYC, Intel Xeon).", "r²SCAN+rVV10 single point on a slab in our DFT code, 4 runs (54 atoms): 129 to 917 s each on 16 vCPUs (AMD EPYC, Intel Xeon)."]}